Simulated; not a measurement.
{"formula": "SrAlTcO5", "space_group": "C2/c", "property": "refractive index and optical absorption", "method": {"name": "r²SCAN by independent particles, moved to HSE06's gap, without excitons, local fields, phonons or spin–orbit coupling", "program": "dft", "known_error": "Our tests don't cover a spectrum that fails its checks."}, "notes": ["Optical spectrum by independent particles, in the DFT code with r²SCAN, without excitons, local fields, phonons or spin–orbit coupling. Every transition is moved up by 1.17 eV, which makes the least direct gap 1.27 eV, as in HSE06. That is also its band gap.", "The remaining notes are on the crystal's structure and ground state.", "r²SCAN can choose the wrong magnetic order, or give one to a crystal that really has none."], "caution": "Some of these results are doubtful; see the notes after them.", "structure": {"cell": {"a": 6.821, "b": 9.091, "c": 7.267, "beta": 114.56}, "sites": [["Sr", "4e", 0, 0.3316, 0.25], ["Al", "4e", 0, 0.6894, 0.25], ["Tc", "4a", 0, 0, 0], ["O", "4e", 0, 0.0505, 0.25], ["O", "8f", 0.0954, 0.2039, 0.6015], ["O", "8f", 0.1996, 0.4343, 0.9063]], "relaxed_in": "r²SCAN", "starting_structure": "a calculated one from the Alexandria database"}, "values": {"refractive_index_at_589_nm": null, "onset_of_direct_absorption_at_1_per_μm_eV": null}, "ground_state": {"method": "r²SCAN", "program": "dft", "energy_above_hull_meV_per_atom": 60, "magnetic_order": "antiferromagnetic"}, "notes_on_the_results": {"notes": ["The unshifted direct gap is under 0.15 eV. The dipoles grow as one over that gap, and a shift doesn't shrink them, so the absorption near the edge can be far too high. So none of the figures in these notes is given as a value.", "The transition across r²SCAN's least direct gap is weak: its Kane energy 2|p|²/m is 0.49 eV, as a mean over polarisations. No transition at that point up to 3.0 eV higher has a mean Kane energy of 1 eV. But absorption is strong just above that gap, from transitions at other k-points, so this one doesn't describe the edge, which is given no Kane energy.", "Averaged over polarisations, absorption reaches 1 per μm (10⁴ cm⁻¹) at 1.27 eV, which is at the band gap of 1.27 eV, and 10 per μm at 1.27 eV. At 589 nm (2.10 eV) it is 54 per μm.", "Some polarisation reaches 1 per μm at 1.27 eV, and at 1.41 eV all of them do, a spread of 0.14 eV. The first polarisation lies along c and the last along b, 90° apart.", "Up to 8 eV, the mean ε₂, smoothed by 0.1 eV, has peaks of 94 at 1.4 eV, 1.7 at 3.2 eV and 5.3 at 4.7 eV.", "With the ions held, the mean permittivity is 18.52 in the static limit, for a long-wave index of 4.30 and a birefringence of 4.687. At 589 nm the mean refractive index is 0.15 (0.14 along c, 2.14 perpendicular to the bc plane and 2.18 along b), with a birefringence of 2.039. That photon's energy lies above the direct gap, so the index there is the real part of a complex one, and can change fast with the wavelength. The mean index doesn't rise from 656 nm to 486, where it is 0.24 and 0.18, so it has no Abbe number.", "Sunlight (AM1.5G) offers 36.9 mA/cm² above the band gap of 1.27 eV, of which a film 500 nm thick on a mirror, with no reflection at its front, absorbs 36.8. With only the radiative loss of a perfect absorber with that gap, the film's efficiency would be 32.9%.", "The shift exceeds the gap that it corrects, so the strength of the absorption near the edge is uncertain. In a magnet one shift for all transitions is crude, and those within an ion's own shell, which colour many such crystals, are missing.", "HSE06 can hold up moments and open a false gap in a compound of a 4d or 5d metal that is really a metal, as many ruthenates and molybdates are.", "The remaining notes are on the crystal's structure and ground state.", "Without a U, the gap in r²SCAN of a compound with moments on an open d shell can be several times too narrow."]}, "run_times": {"this_property": ["HSE06 single point with band energies (32 atoms, 3×3×3 k-mesh, bands at 8 k-points, spin-polarised): 35 s on 16 vCPUs (AMD EPYC).", "r²SCAN single point with independent-particle optics (32 atoms, 96 k-points, 48-point k-mesh for the optics, 247 bands, k·p interpolation between the k-points, spin-polarised): 75 s on 16 vCPUs (AMD EPYC).", "r²SCAN single point with independent-particle optics (32 atoms, 96 k-points, 1 k-point for the optics, 77 empty bands, spin-polarised): 33 s on 16 vCPUs (AMD EPYC).", "Together these used 38 vCPU-minutes."]}}